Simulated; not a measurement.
{"formula": "Ga2CrVO6", "space_group": "R3", "property": "magnetic ordering temperature, exchange couplings and magnons", "method": {"name": "r²SCAN+U (U = 1 eV on Cr and 1 eV on V) fit to collinear orders' energies, with a classical Monte Carlo", "program": "The DFT code and UppASD 6.0.2", "known_error": "On oxides and fluorides with a U it was mostly too low, and came within a quarter of the measured ordering temperature for 7 of 9 in our first test but only 1 of 11 in a second, where it gave 0.1 to 2 times the measured one, and it was far too high for a ferromagnetic iodide."}, "notes": ["The couplings are from the energies of collinear orders, with the relaxed crystal held. 17 runs were made, in cells of up to 20 atoms. The k-meshes have 49 to 98 points.", "The magnons are from linear spin-wave theory without anisotropy.", "The Curie–Weiss temperature is much rougher than an ordering temperature, and can have the wrong sign where couplings compete.", "A coupling's neighbours are the number of such pairs that an atom of its first site has, on average.", "With a U the couplings and magnons may still be too strong. Classical spins order too low, which can hide that in the temperature.", "The remaining notes are on the crystal's structure and ground state.", "In our tests on oxides, the gap in r²SCAN with a U missed measured ones by 0.5 eV on average, and was about as often too wide as too narrow.", "r²SCAN+U can choose the wrong magnetic order, or give one to a crystal that really has none."], "structure": {"cell": {"a": 5.021, "c": 13.543}, "sites": [["Ga", "3a", 0, 0, 0], ["Ga", "3a", 0, 0, 0.4977], ["Cr", "3a", 0, 0, 0.7038], ["V", "3a", 0, 0, 0.2074], ["O", "9b", 0.0012, 0.3055, 0.1064], ["O", "9b", 0.0053, 0.7001, 0.6073]], "relaxed_in": "r²SCAN+U (U = 1 eV on Cr and 1 eV on V)", "starting_structure": "a calculated one from the Alexandria database"}, "values": {"curie_temperature_K": 51, "mean_field_temperature_K": 80, "curie_weiss_temperature_K": 71, "model_keeps_the_order": true, "magnon_bandwidth_meV": 37, "spin_wave_stiffness_meV_Å2": 27, "exchange_stiffness_pJ_per_m": 0.55, "mean_spins_with_what_they_induce_μB": {"Cr": 3.0, "V": 2.0}, "chief_couplings": [{"pair": "Cr–V", "distance_Å": 3.64, "neighbours": 3, "J_meV": 1.66}, {"pair": "Cr–V", "distance_Å": 3.7, "neighbours": 3, "J_meV": 5.83}, {"pair": "Cr–V", "distance_Å": 6.2, "neighbours": 3, "J_meV": -0.03}, {"pair": "Cr–Cr", "distance_Å": 5.02, "neighbours": 6, "J_meV": -0.43}, {"pair": "Cr–Cr", "distance_Å": 5.36, "neighbours": 6, "J_meV": 0.04}, {"pair": "Cr–Cr", "distance_Å": 7.35, "neighbours": 6, "J_meV": -0.15}, {"pair": "V–V", "distance_Å": 5.02, "neighbours": 6, "J_meV": -0.08}, {"pair": "V–V", "distance_Å": 5.36, "neighbours": 6, "J_meV": 0.04}, {"pair": "V–V", "distance_Å": 7.35, "neighbours": 6, "J_meV": -0.02}]}, "ground_state": {"method": "r²SCAN+U", "program": "dft", "energy_above_hull_meV_per_atom": 33, "magnetic_order": "ferromagnetic"}, "notes_on_the_results": {"notes": ["They are fitted to E = −Σ J e·e over pairs of unit vectors, so a positive J favours parallel spins. There are 10 couplings, out to 7.3 Å, which take in those of longer bonds. Of the couplings, 1 is too small to tell from none, and taken as none. The fit has no separate term for 2 bonds within that reach. The fit misses the energies by 0.02 meV per spin, where those energies span 22 meV per spin.", "All of one atom's couplings add up to: Cr +19.1, V +22.0 meV.", "In the model this order is stable against every small turn, so no spiral, canting or other order lies lower.", "With the same couplings, quantum spins that all had one S would have mean-field and Curie–Weiss temperatures (S + 1)/S times as large as these classical ones. But the model's moments differ in size, and if the real spins do too, no such factor holds."]}, "run_times": {"this_property": ["r²SCAN+U single point, 7 runs (spin-polarised): from 15 s (10 atoms, 98 k-points) to 28 s (20 atoms, 49 k-points) on 4 vCPUs (AMD EPYC), summing to 2.5 min.", "r²SCAN+U single point, 10 runs (20 atoms, spin-polarised): from 15 s (60 k-points) to 23 s (54 k-points) on 16 vCPUs (AMD EPYC), summing to 3.1 min.", "UppASD, classical Heisenberg Monte Carlo temperature scan with the model's ground state and spin waves (2 spins and 27 couplings per cell, supercells of some thousands of spins): 19 s on 16 vCPUs (AMD EPYC).", "Together these used 64 vCPU-minutes."]}}